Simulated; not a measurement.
{"material": "SrAuIn", "space_group": "Pnma (62)", "method": "Plane-wave PAW DFT in our DFT code, on a perfect, fully ordered crystal, which may really be disordered, or stable only at another pressure or temperature. The main method, r²SCAN, relaxed it at 0 K within its space group, and searched its primitive cell for a lower electronic or magnetic state. Its Fermi surface is in r²SCAN, PBEsol, LAK (the meta-GGA of Lebeda, Aschebrock and Kümmel), HSE06 and r²SCAN with spin–orbit coupling, all from that structure and any moments, with no further search. Spin–orbit coupling is left out unless it's named. The interpolated bands were cut into sheets at a row of energies, for a thermal mean at 295 K, and Chambers's formula was summed over the electrons' semiclassical orbits on them, without magnetic breakdown. Except in any section on phonons, the scattering isn't calculated. Every state is assumed to have either the same mean free path λ or the same relaxation time, whose size then cancels from the weak-field Hall coefficient. In r²SCAN, PBEsol, LAK, HSE06 and r²SCAN with spin–orbit coupling the sheets are the program's coarser ones, since the run with the usual ones failed. The Hall tensors for assumed scattering in r²SCAN, PBEsol, LAK, HSE06 and r²SCAN with spin–orbit coupling, at 295 K, and any bands' parts of them, come instead from further runs, in which our own code summed the weak-field limit of Chambers's formula over the sheets' triangles, with no orbits. Those sheets were cut at the usual accuracy.", "definitions": "The Hall tensor R is that of E = (R B) × J, and is negative for electrons. Its mean is a third of its trace. The Hall density is 1/|eR|, from that mean, and counts the carriers only for a single round pocket. ρλ is the resistivity times an equal path, and its mean is that of the mean conductivity. The Hall mobility is the size of the mean R over the mean resistivity, so in an anisotropic metal it mixes directions. It's left out where the anisotropy is extreme, or puts it above the mobility for every choice of axes. The ballistic conductance is per area of the named plane. x lies along a, y in the plane of a and b, and z at right angles to both.", "tests": "Our tests, as shares of a Hall tensor's largest component (or of 0.5e-10 m³/C, if that is more), for assumed scattering: in the main method, finer meshes and sheets moved about 4,000 metals' tensors at 0 K by a median 0.3%, about one in 100 by over 10%, and the worst by 56%. Our own sum over the triangles stands in for the orbits where the usual sheets failed, where ρλ differs over tenfold between directions, or where the tensors at 0 and 295 K lie very far apart. In PBEsol, VASP with BoltzTraP2 repeated 131 cells of up to 8 atoms within a median 2.5% for equal paths and 5% for equal times, though a tenth were over about 20% off, and the worst 73%. The finer settings moved the mean transverse magnetoresistance at 100 T nm by a median 0.3% of itself and up to 20%, where it's over 0.001%. HSE06's k-mesh is twice as coarse as the others', and neither it nor the phonons' meshes were tested.", "lab_check": "Our Hall coefficients missed their lab check, which was fixed beforehand for equal paths. In 15 nonmagnetic compounds at room temperature, two of them silicides and none an aluminide, the main method's differed from the measured ones by a median 59%, with one sign wrong, and 5 of 14 elements' signs were wrong too. For equal times the compounds' differed by 57%, with no sign wrong. With the phonons' own scattering they differed by 39%, with no sign wrong, in the 14 that gave a value. Most of the measurements are of films or were read off figures, and three doubtful ones were left out. Other studies of three of our worst misses, which we looked for only afterwards, differ from those used by up to tenfold and lie nearer to ours, so these figures may overstate our errors up to twofold.", "series": ["Crystals in Pnma with 4 In, 4 Sr and 4 X in the primitive cell: Hall coefficients"], "doubts": ["Some of these results are doubtful; see the notes after them."], "with_the_phonons'_scattering": "Its phonons weren't calculated, so its stability is unchecked too.", "Hall_coefficient_at_295_K_for_assumed_scattering_1e-10_m3_C": {"r²SCAN": {"equal_mean_free_paths": {"field along a": -1.23, "field along b": -1.62, "field along c": 0.743, "mean": -0.702}, "equal_relaxation_times": {"field along a": 8.09, "field along b": -2.64, "field along c": 4.1, "mean": 3.18}}, "PBEsol": {"equal_mean_free_paths": {"field along a": -0.763, "field along b": -2.49, "field along c": 1.1, "mean": -0.718}, "equal_relaxation_times": {"field along a": 6.5, "field along b": -3.3, "field along c": 3.32, "mean": 2.17}}, "LAK": {"equal_mean_free_paths": {"field along a": -1.64, "field along b": -1.69, "field along c": 0.932, "mean": -0.801}, "equal_relaxation_times": {"field along a": 8.43, "field along b": -2.53, "field along c": 4.87, "mean": 3.59}}, "HSE06": {"equal_mean_free_paths": {"field along a": -1.6, "field along b": -1.9, "field along c": 0.426, "mean": -1.03}, "equal_relaxation_times": {"field along a": 6.91, "field along b": -3.56, "field along c": 3.25, "mean": 2.2}}, "r²SCAN with spin–orbit coupling": {"equal_mean_free_paths": {"field along a": -1.11, "field along b": -1.51, "field along c": 1.48, "mean": -0.381}, "equal_relaxation_times": {"field along a": 7.52, "field along b": -7.18, "field along c": 3.39, "mean": 1.24}}}, "its_mean_for_equal_paths": {"sign": "All 5 methods with a value have it negative, though they share that assumption.", "range_across_methods_1e-10_m3_C": 0.649, "as_percent_of_their_mean_size": 89.0, "equal_times_give_the_opposite_sign_in": ["r²SCAN", "PBEsol", "LAK", "HSE06", "r²SCAN with spin–orbit coupling"]}, "by_band_in_r²SCAN_for_equal_paths": {"about": "The bands near the Fermi level, upwards in energy, but for those with next to no part. Two that a screw axis sticks together on a face of the zone count as one.", "bands": [{"percent_of_the_conductivity": 0.0, "part_of_the_mean_Hall_coefficient_1e-10_m3_C": 0.018}, {"percent_of_the_conductivity": 50.2, "part_of_the_mean_Hall_coefficient_1e-10_m3_C": 8.21}, {"percent_of_the_conductivity": 49.8, "part_of_the_mean_Hall_coefficient_1e-10_m3_C": -8.93}]}, "magnetoresistance": {"about": "The rise of the resistivity in a field, in % and to no finer than 0.001, for equal paths. It depends only on the field times the path. A mean is over fields and currents along x, y and z. These values have no lab check.", "transverse_mean": {"r²SCAN": {"100 T nm": 2.8, "1000 T nm": 67.0}, "PBEsol": {"100 T nm": 3.0, "1000 T nm": 69.0}, "LAK": {"100 T nm": 2.5, "1000 T nm": 63.0}, "HSE06": {"100 T nm": 2.4, "1000 T nm": 61.0}, "r²SCAN with spin–orbit coupling": {"100 T nm": 2.6, "1000 T nm": 63.0}}, "longitudinal_mean": {"r²SCAN": {"100 T nm": 1.2, "1000 T nm": 21.0}, "PBEsol": {"100 T nm": 1.4, "1000 T nm": 23.0}, "LAK": {"100 T nm": 1.0, "1000 T nm": 20.0}, "HSE06": {"100 T nm": 0.99, "1000 T nm": 18.0}, "r²SCAN with spin–orbit coupling": {"100 T nm": 0.97, "1000 T nm": 19.0}}, "in_r²SCAN_at_100_T_nm": {"field along x": {"current along x": 1.7, "current along y": 1.9, "current along z": 3.8}, "field along y": {"current along x": 3.7, "current along y": 0.61, "current along z": 2.2}, "field along z": {"current along x": 3.7, "current along y": 1.5, "current along z": 1.4}}}, "Fermi_surface": {"r²SCAN": {"rho_lambda_1e-16_ohm_m2": {"along a": 35.7, "along b": 22.7, "along c": 23.4, "mean": 26.2}, "mean_speed_1e5_m_s": 5.92, "ballistic_conductance_1e15_S_m2": {"(001)": 0.295, "(100)": 0.235, "(010)": 0.307, "(110)": 0.293, "(101)": 0.272, "(011)": 0.313, "(111)": 0.297}}, "PBEsol": {"rho_lambda_1e-16_ohm_m2": {"along a": 32.2, "along b": 21.6, "along c": 22.7, "mean": 24.7}, "mean_speed_1e5_m_s": 5.53, "ballistic_conductance_1e15_S_m2": {"(001)": 0.31, "(100)": 0.254, "(010)": 0.323, "(110)": 0.313, "(101)": 0.288, "(011)": 0.327, "(111)": 0.313}}, "LAK": {"rho_lambda_1e-16_ohm_m2": {"along a": 38.4, "along b": 23.5, "along c": 24.6, "mean": 27.5}, "mean_speed_1e5_m_s": 6.05, "ballistic_conductance_1e15_S_m2": {"(001)": 0.279, "(100)": 0.219, "(010)": 0.294, "(110)": 0.28, "(101)": 0.257, "(011)": 0.301, "(111)": 0.284}}, "HSE06": {"rho_lambda_1e-16_ohm_m2": {"along a": 37.5, "along b": 22.7, "along c": 24.0, "mean": 26.7}, "mean_speed_1e5_m_s": 6.74, "ballistic_conductance_1e15_S_m2": {"(001)": 0.288, "(100)": 0.226, "(010)": 0.302, "(110)": 0.289, "(101)": 0.263, "(011)": 0.31, "(111)": 0.293}}, "r²SCAN with spin–orbit coupling": {"rho_lambda_1e-16_ohm_m2": {"along a": 42.1, "along b": 23.4, "along c": 26.7, "mean": 28.8}, "mean_speed_1e5_m_s": 5.31, "ballistic_conductance_1e15_S_m2": {"(001)": 0.262, "(100)": 0.199, "(010)": 0.288, "(110)": 0.273, "(101)": 0.239, "(011)": 0.292, "(111)": 0.276}}}, "at_0_K": {"Hall_coefficient_1e-10_m3_C": {"r²SCAN": {"equal_mean_free_paths": {"field along a": -0.398, "field along b": -2.33, "field along c": 2.19, "mean": -0.178}, "equal_relaxation_times": {"field along a": 9.21, "field along b": -2.85, "field along c": 5.28, "mean": 3.88}}}, "largest_change_of_a_component_with_finer_meshes_and_sheets_in_r²SCAN": {"equal_mean_free_paths": {"1e-10_m3_C": 0.005, "percent_of_the_largest_component": 0.2}, "equal_relaxation_times": {"1e-10_m3_C": 0.018, "percent_of_the_largest_component": 0.2}}}, "copper_calculated_likewise": {"Hall_coefficient_at_295_K_1e-10_m3_C": {"with_the_phonons'_scattering": {"r²SCAN": -0.399, "PBEsol": -0.389, "RPBE": -0.477}, "equal_mean_free_paths": {"r²SCAN": -0.357, "PBEsol": -0.358, "LAK": -0.35, "HSE06": -0.375}, "equal_relaxation_times": {"r²SCAN": -0.452, "PBEsol": -0.453, "LAK": -0.444, "HSE06": -0.472}}, "transverse_magnetoresistance_at_100_T_nm_percent": {"r²SCAN": 0.027, "PBEsol": 0.027, "LAK": 0.027, "HSE06": 0.028}}, "structure_in_r²SCAN": {"conventional_cell": {"lengths_A": [7.7272, 4.8056, 8.4926], "angles_deg": [90.0, 90.0, 90.0]}, "primitive_vectors_A": [[7.7272, 0.0, 0.0], [0.0, 4.8056, 0.0], [0.0, 0.0, 8.4926]], "fractional_sites": [["Sr", 0.0243, 0.25, 0.1842], ["Sr", 0.4757, 0.75, 0.6842], ["Sr", 0.9757, 0.75, 0.8158], ["Sr", 0.5243, 0.25, 0.3158], ["Au", 0.2839, 0.25, 0.8855], ["Au", 0.2161, 0.75, 0.3855], ["Au", 0.7161, 0.75, 0.1145], ["Au", 0.7839, 0.25, 0.6145], ["In", 0.1566, 0.25, 0.5668], ["In", 0.3434, 0.75, 0.0668], ["In", 0.8434, 0.75, 0.4332], ["In", 0.6566, 0.25, 0.9332]]}, "notes_on_the_results": {"doubts": ["The mean Hall coefficient's sign depends on the scattering: r²SCAN's for equal paths is the opposite of that for equal times, and so may be wrong.", "In r²SCAN its bands' parts of the mean Hall coefficient for equal paths nearly cancel, so unequal scattering could change even its sign."]}, "run_times": ["r²SCAN relaxation of the crystal, with a search for lower electronic states, in our DFT code (12 atoms): 470 s on 32 vCPUs (Intel Xeon).", "r²SCAN Fermi sheets at 295 K, with their orbits in a magnetic field, in our DFT code, in which at least one calculation stopped for want of memory: 215 s on 16 vCPUs (Intel Xeon).", "r²SCAN Fermi sheets at 295 K, with their orbits in a magnetic field, in our DFT code (12 atoms): 62 s on 16 vCPUs (AMD EPYC).", "r²SCAN Fermi sheets at 0 K, with their orbits in a magnetic field, in our DFT code, 2 runs (12 atoms): 60 to 76 s each on 16 vCPUs (AMD EPYC, Intel Xeon).", "PBEsol Fermi sheets at 295 K, with their orbits in a magnetic field, in our DFT code, in which at least one calculation stopped for want of memory: 200 s on 16 vCPUs (Intel Xeon).", "PBEsol Fermi sheets at 295 K, with their orbits in a magnetic field, in our DFT code (12 atoms): 88 s on 16 vCPUs (Intel Xeon).", "LAK Fermi sheets at 295 K, with their orbits in a magnetic field, in our DFT code, in which at least one calculation stopped for want of memory: 149 s on 16 vCPUs (Intel Xeon).", "LAK Fermi sheets at 295 K, with their orbits in a magnetic field, in our DFT code (12 atoms): 52 s on 16 vCPUs (AMD EPYC).", "HSE06 Fermi sheets at 295 K, with their orbits in a magnetic field, in our DFT code, in which at least one calculation stopped for want of memory: 189 s on 16 vCPUs (AMD EPYC).", "HSE06 Fermi sheets at 295 K, with their orbits in a magnetic field, in our DFT code (12 atoms): 45 s on 16 vCPUs (AMD EPYC).", "r²SCAN with spin–orbit coupling Fermi sheets at 295 K, with their orbits in a magnetic field, in our DFT code, in which at least one calculation stopped for want of memory: 182 s on 16 vCPUs (AMD EPYC).", "r²SCAN with spin–orbit coupling Fermi sheets at 295 K, with their orbits in a magnetic field, in our DFT code (12 atoms): 150 s on 16 vCPUs (Intel Xeon).", "r²SCAN Fermi sheets at 295 K, for the sum over their triangles, in our DFT code (12 atoms): 571 s on 16 vCPUs (Intel Xeon).", "PBEsol Fermi sheets at 295 K, for the sum over their triangles, in our DFT code (12 atoms): 721 s on 16 vCPUs (Intel Xeon).", "LAK Fermi sheets at 295 K, for the sum over their triangles, in our DFT code (12 atoms): 267 s on 16 vCPUs (AMD EPYC).", "HSE06 Fermi sheets at 295 K, for the sum over their triangles, in our DFT code (12 atoms): 593 s on 16 vCPUs (AMD EPYC 9755).", "r²SCAN with spin–orbit coupling Fermi sheets at 295 K, for the sum over their triangles, in our DFT code (12 atoms): 690 s on 16 vCPUs (AMD EPYC)."]}